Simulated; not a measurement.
{"formula": "Na2SiO3", "space_group": "Cmc2_1", "property": "band gap under pressure", "method": {"name": "r²SCAN, from cells of slightly less and more volume with the shape and atoms relaxed, at 0 K", "program": "dft", "known_error": "In our tests of r²SCAN on nine mostly stiff crystals without moments, the gap's dE/d ln V was on average 1.0 eV from the measured one and its dE/dP 7 meV per GPa, though a soft crystal's error per GPa can be many times that."}, "notes": ["The remaining notes are on the crystal's structure and ground state.", "The gap in r²SCAN is typically 20 to 30% too narrow, by our tests."], "values": {"gap_slope_with_pressure_meV_per_GPa": 72.8, "gap_slope_with_log_volume_eV": -5.01, "least_direct_gap_slope_with_log_volume_eV": -5.53, "hydrostatic_bulk_modulus_GPa": 68.8}, "structure": {"cell": {"a": 10.514, "b": 6.064, "c": 4.795}, "sites": [["Na", "8b", 0.1654, 0.1616, 0], ["Si", "4a", 0, 0.3418, 0.4611], ["O", "4a", 0, 0.4138, 0.1223], ["O", "8b", 0.1299, 0.2116, 0.5179]], "relaxed_in": "r²SCAN", "starting_structure": "a measured one from the Crystallography Open Database"}, "ground_state": {"method": "r²SCAN", "program": "dft", "energy_above_hull_meV_per_atom": 0, "band_gap_eV": 4.64, "magnetic_order": "none"}, "notes_on_the_results": {"notes": ["With 2% less and more volume (steps of 0.02 in ln V), and the shape and atoms relaxed, the pressure changes by +1.44 and −1.31 GPa, which is a bulk modulus of 68.8 GPa. Each 1% of volume changes a by 0.30%, b by 0.35% and c by 0.35%.", "The r²SCAN gap changes by +101 meV when squeezed and by −100 meV when stretched, so dE/d ln V is −5.01 eV and dE/dP is 72.8 meV per GPa.", "The least direct gap changes by +111 meV when squeezed and by −110 meV when stretched, so its dE/d ln V is −5.53 eV and its dE/dP is 80.5 meV per GPa."]}, "run_times": {"this_property": ["r²SCAN relaxation in a fixed cell, 6 runs (12 atoms, 252 k-points): from 8 s (1 step) to 18 s (5 steps) on 16 vCPUs (AMD EPYC), summing to 79 s.", "r²SCAN single point with band energies, 3 runs (12 atoms, bands at 51 k-points): from 12 s (72 k-points) to 12 s (75 k-points) on 4 vCPUs (AMD EPYC), summing to 36 s.", "Together these used 23 vCPU-minutes."]}}